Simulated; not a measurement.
{"material": "amorphous Hf₅₉La₂₂Ti₁₉ oxide", "nominal_atomic_percent": {"Hf": 20.42, "La": 7.61, "O": 65.4, "Ti": 6.57}, "how_its_cells_were_made": "The learned potential PET-MAD-S 1.6 cooled 6 melts of about 101 atoms (starting temperature 4300 to 4500 K) at 96 to 98 K/ps, with its pressure corrected to DFT's, to 45% of their starting temperature, and then to 300 K in a few ps. VASP, in r²SCAN+rVV10 without spin, then relaxed each glass's atoms and volume at 0 K. Springs kept the hot anions from pairing. So fast a quench leaves more disorder than a real glass has, and the composition may really crystallise or unmix.", "cell": "Number 5 of 6. One cell's values scatter about the glass's.", "atoms_in_the_cell": {"Hf": 21, "La": 8, "O": 66, "Ti": 6}, "structure": {"method": "A learned potential's quench, last relaxed in r²SCAN+rVV10 by our DFT code.", "cubic_cell_side_angstrom": 11.053, "positions_angstrom": {"Hf": [[6.74, 4.71, 6.93], [4.32, 3.67, 4.42], [5.51, 0.61, 3.35], [5.98, 0.9, 6.51], [10.48, 9.27, 0.63], [4.94, 6.46, 2.78], [0.94, 8.39, 3.82], [2.55, 2.57, 1.45], [0.61, 5.66, 0.96], [4.25, 5.09, 10.13], [6.14, 7.6, 8.97], [8.79, 2.0, 7.27], [2.23, 7.61, 9.86], [1.35, 5.07, 4.05], [5.79, 3.4, 1.39], [0.49, 10.02, 7.77], [7.76, 6.4, 1.02], [8.95, 3.88, 10.92], [8.71, 10.45, 4.18], [9.29, 7.52, 5.92], [8.45, 10.0, 8.77]], "La": [[4.02, 10.74, 9.54], [3.39, 9.6, 5.88], [6.73, 9.6, 0.88], [0.8, 1.66, 4.97], [1.13, 3.94, 8.63], [8.49, 3.34, 3.47], [9.96, 6.88, 9.21], [3.16, 6.22, 6.86]], "O": [[8.94, 2.56, 9.24], [8.02, 8.07, 8.21], [1.55, 4.23, 2.09], [7.65, 4.39, 1.56], [9.53, 10.35, 2.18], [10.75, 3.77, 4.26], [3.69, 7.79, 1.94], [5.71, 0.8, 10.76], [2.24, 9.01, 8.25], [6.79, 1.94, 2.5], [8.48, 3.77, 5.89], [9.8, 1.16, 3.83], [9.73, 5.57, 1.4], [7.87, 9.03, 5.49], [5.45, 10.49, 5.11], [4.99, 4.65, 6.06], [4.1, 7.06, 9.3], [5.73, 4.49, 3.25], [0.95, 6.65, 2.77], [3.38, 5.49, 3.96], [10.76, 4.76, 10.28], [6.95, 3.06, 10.74], [10.66, 2.81, 6.89], [10.5, 8.4, 7.17], [7.95, 0.82, 5.62], [9.48, 5.75, 7.22], [2.71, 0.76, 0.4], [4.91, 7.67, 4.48], [4.31, 0.33, 7.38], [2.83, 9.24, 10.95], [2.4, 3.17, 4.5], [7.27, 0.57, 8.22], [1.18, 4.87, 6.19], [10.86, 0.22, 0.29], [1.3, 6.41, 8.5], [6.44, 7.53, 10.91], [3.34, 4.36, 8.51], [4.03, 3.36, 0.2], [2.54, 9.73, 3.7], [4.6, 10.48, 1.98], [8.2, 5.59, 10.21], [6.01, 5.49, 8.59], [1.48, 0.58, 8.79], [8.85, 8.14, 0.64], [8.24, 10.98, 10.55], [1.27, 2.76, 10.77], [5.33, 5.44, 0.9], [6.72, 2.75, 7.34], [5.21, 8.11, 7.06], [2.48, 5.75, 10.88], [7.28, 6.5, 5.85], [0.48, 7.51, 11.03], [4.22, 2.33, 2.61], [1.07, 1.44, 2.48], [7.09, 10.42, 3.09], [1.96, 7.58, 5.31], [1.0, 9.22, 1.9], [6.15, 9.57, 9.37], [10.34, 6.18, 4.84], [5.3, 1.99, 4.98], [10.29, 9.39, 9.58], [6.76, 7.26, 2.56], [10.16, 8.93, 4.46], [9.59, 2.5, 1.37], [9.73, 0.1, 7.63], [1.21, 10.64, 6.05]], "Ti": [[10.3, 4.62, 5.99], [10.4, 1.02, 2.0], [3.03, 9.44, 1.81], [6.25, 8.03, 5.56], [1.21, 1.0, 10.5], [7.19, 1.38, 9.99]]}}, "density": {"method": "The volume that VASP's r²SCAN+rVV10 gave after the learned potential's quench.", "known_error": "It was 4% from the measured density (root mean square) in 45 oxide glasses and dense films.", "g_per_cm3": 7.63}, "thermal_conductivity": {"method": "Calculated by the harmonic theory of Allen and Feldman, in r²SCAN+rVV10 without spin, by our plane-wave PAW DFT code. That relaxed the cell's atoms again at its volume, to 0.003 eV/Å, and found its force constants by perturbation theory, at 500 eV and Γ. They were interpolated to 4×4×4 wavevectors, with the long-ranged forces of the Born charges. A mode's diffusivity sums its couplings to the others by the heat flux, and we gave that sum's delta function a Gaussian's standard deviation of 1 meV, which is four spacings of the lower half of the modes. The modes have Bose–Einstein statistics, and the structure is frozen at every temperature. Anharmonicity, the long free paths of sound waves, any electrons' heat and a film's interfaces are left out.", "known_error": "It usually reads low, and it failed its check on films. For about 55 bulk oxide glasses at room temperature, it gave a median 0.8 of the measured value, and 0.65 to 1.1 for eight in ten. About a quarter of those were measured as diffusivities, which we multiplied by our own heat capacities. For 19 oxide and nitride films the median was 0.8 too, but that range was 0.5 to 1.6, and it predicted the changes between one laboratory's films no better than assuming none. In–Zn and In–Ga–Zn oxides read 0.45 to 0.75, and no oxide of Hf or Zr could be checked. Other temperatures are nearly unchecked, and the cold values can be much lower still, as Si₃N₄'s was at 100 K.", "at_300_k_w_per_m_k": 0.799, "along_x_y_and_z_at_300_k_w_per_m_k": [0.835, 0.826, 0.737], "by_temperature_w_per_m_k": {"100 K": 0.397, "150 K": 0.546, "200 K": 0.659, "250 K": 0.74, "300 K": 0.799, "400 K": 0.873, "500 K": 0.914, "600 K": 0.938}}, "dielectric_response": {"method": "Perturbation theory in r²SCAN+rVV10 by our DFT code, on a shifted 2×2×2 mesh, with the ions' part from the harmonic modes at Γ. One soft mode can dominate that part in a cell.", "known_error": "These weren't themselves checked against measurements. In 356 oxide cells both constants were a median 2% above those of a method in VASP, whose static constant erred by about 25% against measured oxides. That one was 1.6 to 1.8 times too high for five of nine films with much La or Zr, and only 0.4 to 0.6 of the four highest measured constants, those of Nb₂O₅, SrTa₂O₆, LaLuO₃ and a bismuth borate.", "electronic_dielectric_constant": 4.35, "static_dielectric_constant": 20.7, "mean_born_charges_e": {"Hf": 5.03, "La": 4.24, "O": -2.51, "Ti": 4.39}}, "run_times": ["r²SCAN+rVV10 relaxation, perturbation theory with a field and Allen–Feldman sums in our DFT code (101 atoms): 839 s on 16 vCPUs (AMD EPYC)."]}